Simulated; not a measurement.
{"formula": "Hf2Co2Zn3", "space_group": "C2/m", "property": "electric field gradients and quadrupole couplings", "method": {"name": "r²SCAN", "program": "dft", "known_error": "In our tests on 74 crystals, none a known magnet or with a U, 83 quadrupole couplings lay typically 10% from the measured ones, but small ones can be far off, and in four salts with nearly degenerate d orbitals Fe's Mössbauer splittings were mostly 1.6 to 3 times too large."}, "notes": ["The gradients are for atoms at rest. Vzz is the tensor's principal value of largest size. A coupling is the size of eQVzz/h, for the isotope's tabulated quadrupole moment Q (Stone, IAEA, INDC(NDS)-0833, 2021). A site's number counts its element's sites in the structure's order.", "Spin–orbit coupling is left out, which can move the gradients at and beside Hf. In our tests it moved some heavy elements' by next to nothing, and Bi's in Bi₂Se₃ by over half.", "The gradients are those of the magnetic state, whose order, uneven filling of the orbitals or slight distortion can give a site a gradient or an asymmetry that the structure's symmetry forbids. Where it makes a site's atoms differ, the largest is given. An NQR line leaves out the hyperfine field of that order, which would split it.", "The remaining notes are on the crystal's structure and ground state.", "r²SCAN puts the magnetic metals Cr, Fe and Co too low in energy beside many of their compounds, so one that has been made can seem unstable, most of all where that element is among its competing phases.", "r²SCAN can give a metal moments that are too large, or that the real one lacks, and can choose the wrong order."], "caution": "Some of these results are doubtful; see the notes after them.", "structure": {"cell": {"a": 9.038, "b": 4.011, "c": 5.988, "beta": 103.36}, "sites": [["Hf", "4i", 0.3764, 0, 0.6434], ["Co", "4i", 0.0926, 0, 0.655], ["Zn", "2a", 0, 0, 0], ["Zn", "4i", 0.2965, 0, 0.1227]], "relaxed_in": "r²SCAN", "starting_structure": "a calculated one from the Alexandria database"}, "values": {"sites": {"Hf": {"Vzz_1e21_V_per_m2": 16.1, "asymmetry": 0.11, "isotope": "177Hf", "quadrupole_coupling_size_MHz": 1312, "highest_NQR_line_MHz": 281}, "Co": {"Vzz_1e21_V_per_m2": 2.83, "asymmetry": 0.12, "Vzz_axis": "towards a neighbouring Co", "isotope": "59Co", "quadrupole_coupling_size_MHz": 28.8, "highest_NQR_line_MHz": 6.16}, "Zn1": {"Vzz_1e21_V_per_m2": -6.0, "asymmetry": 0.07, "isotope": "67Zn", "quadrupole_coupling_size_MHz": 17.7, "highest_NQR_line_MHz": 5.3}, "Zn2": {"Vzz_1e21_V_per_m2": 4.6, "asymmetry": 0.58, "isotope": "67Zn", "quadrupole_coupling_size_MHz": 13.6, "highest_NQR_line_MHz": 3.85}}}, "ground_state": {"method": "r²SCAN", "program": "dft", "energy_above_hull_meV_per_atom": 66, "magnetic_order": "antiferromagnetic"}, "notes_on_the_results": {"notes": ["By Löwdin's projections, Co's d orbitals hold 7.93 electrons, and dxy + dx²−y² − (dxz + dyz)/2 − dz² is +0.14, with z along the axis of Vzz. These counts move charge from anions to cations, so they compare only between sites with like neighbours, and to about 0.03 electron. A positive imbalance makes Vzz more positive, but uneven p orbitals, which aren't counted, often outweigh it.", "At Hf, Zn1 and Zn2, a coarser mesh of k-points may change the gradient by up to a quarter, or by 0.04 × 10²¹ V/m² where it is small."]}, "run_times": {"this_property": ["r²SCAN single point with electric field gradients, 2 runs (14 atoms, spin-polarised): 68 s (420 k-points) and 2.3 min (864 k-points) on 16 vCPUs (AMD EPYC).", "r²SCAN single point (14 atoms, 486 k-points, spin-polarised): 2.1 min on 16 vCPUs (AMD EPYC).", "Together these used 89 vCPU-minutes."]}}